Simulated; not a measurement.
{"formula": "C14H20Cl2N2Na2O7S2", "space_group": "C2", "property": "electric field gradients and quadrupole couplings", "method": {"name": "r²SCAN+rVV10", "program": "dft", "known_error": "In our tests on 74 crystals, 83 quadrupole couplings of various elements lay typically 10% from the measured ones, and within 25% four times in five, though small ones can be far off."}, "notes": ["The gradients are for atoms at rest. Vzz is the tensor's principal value of largest size. A coupling is the size of eQVzz/h, for the isotope's tabulated quadrupole moment Q (Stone, IAEA, INDC(NDS)-0833, 2021). A site's number counts its element's sites in the structure's order.", "Our tests had no ²H, and no ¹⁴N in a molecule. Where water or a CH₃, NH₃ or NH₄ group turns, a measured coupling is an average, and can be far smaller.", "The remaining notes are on the crystal's structure and ground state.", "The gap in r²SCAN+rVV10 is typically 20 to 30% too narrow, by our tests."], "caution": "Some of these results are doubtful; see the notes after them.", "structure": {"cell": {"a": 10.746, "b": 6.477, "c": 14.363, "beta": 100.43}, "sites": [["Na", "4c", 0.1442, -0.002, 0.9748], ["C", "4c", 0.0427, 0.8678, 0.6962], ["C", "4c", 0.0972, 0.8837, 0.3361], ["C", "4c", 0.1398, 0.4165, 0.5971], ["C", "4c", 0.146, 0.9651, 0.4252], ["C", "4c", 0.1854, 0.8204, 0.2805], ["C", "4c", 0.1851, 0.3377, 0.6866], ["C", "4c", 0.2247, 0.4803, 0.5407], ["O", "2a", 0, 0.2732, 0], ["O", "4c", 0.0593, 0.8691, 0.1061], ["O", "4c", 0.2068, 0.6738, 0.9093], ["O", "4c", 0.2457, 0.1625, 0.8666], ["N", "4c", 0.0422, 0.529, 0.1683], ["H", "4c", 0.0165, 0.3663, 0.0546], ["H", "4c", 0.0385, 0.4295, 0.5734], ["H", "4c", 0.071, 0.7079, 0.7114], ["H", "4c", 0.0739, 0.955, 0.7612], ["H", "4c", 0.0929, 0.9259, 0.6421], ["H", "4c", 0.0803, 0.0181, 0.469], ["H", "4c", 0.1202, 0.2902, 0.7318], ["H", "4c", 0.1278, 0.6098, 0.8774], ["H", "4c", 0.1916, 0.5422, 0.4704], ["H", "4c", 0.2527, 0.7074, 0.8591], ["S", "4c", 0.1374, 0.7171, 0.1648], ["Cl", "4c", 0.1159, 0.3354, 0.2445]], "relaxed_in": "r²SCAN+rVV10", "starting_structure": "a measured one from the Crystallography Open Database"}, "values": {"sites": {"Na": {"Vzz_1e21_V_per_m2": 0.79, "asymmetry": 0.33, "isotope": "23Na", "quadrupole_coupling_size_MHz": 1.98, "highest_NQR_line_MHz": 1.01}, "C1": {"Vzz_1e21_V_per_m2": 1.03, "asymmetry": 0.02}, "C2": {"Vzz_1e21_V_per_m2": 3.2, "asymmetry": 0.17}, "C3": {"Vzz_1e21_V_per_m2": 2.68, "asymmetry": 0.18}, "C4": {"Vzz_1e21_V_per_m2": 2.55, "asymmetry": 0.26}, "C5": {"Vzz_1e21_V_per_m2": -2.05, "asymmetry": 0.12}, "C6": {"Vzz_1e21_V_per_m2": 3.44, "asymmetry": 0.24}, "C7": {"Vzz_1e21_V_per_m2": 3.38, "asymmetry": 0.08}, "O1": {"Vzz_1e21_V_per_m2": -13.6, "asymmetry": 0.81, "isotope": "17O", "quadrupole_coupling_size_MHz": 8.41, "highest_NQR_line_MHz": 2.3}, "O2": {"Vzz_1e21_V_per_m2": 12.8, "asymmetry": 0.03, "isotope": "17O", "quadrupole_coupling_size_MHz": 7.89, "highest_NQR_line_MHz": 2.37}, "O3": {"Vzz_1e21_V_per_m2": -14.5, "asymmetry": 0.81, "isotope": "17O", "quadrupole_coupling_size_MHz": 8.98, "highest_NQR_line_MHz": 2.45}, "O4": {"Vzz_1e21_V_per_m2": 11.8, "asymmetry": 0.15, "isotope": "17O", "quadrupole_coupling_size_MHz": 7.31, "highest_NQR_line_MHz": 2.18}, "N": {"Vzz_1e21_V_per_m2": 13.1, "asymmetry": 0.91, "isotope": "14N", "quadrupole_coupling_size_MHz": 6.48, "highest_NQR_line_MHz": 6.34}, "H1": {"Vzz_1e21_V_per_m2": 3.53, "asymmetry": 0.13, "isotope": "2H", "quadrupole_coupling_size_MHz": 0.244, "highest_NQR_line_MHz": 0.191}, "H2": {"Vzz_1e21_V_per_m2": 2.91, "asymmetry": 0.06, "isotope": "2H", "quadrupole_coupling_size_MHz": 0.201, "highest_NQR_line_MHz": 0.154}, "H3": {"Vzz_1e21_V_per_m2": 2.8, "asymmetry": 0.03, "isotope": "2H", "quadrupole_coupling_size_MHz": 0.193, "highest_NQR_line_MHz": 0.147}, "H4": {"Vzz_1e21_V_per_m2": 2.76, "asymmetry": 0.02, "isotope": "2H", "quadrupole_coupling_size_MHz": 0.191, "highest_NQR_line_MHz": 0.144}, "H5": {"Vzz_1e21_V_per_m2": 2.83, "asymmetry": 0.05, "isotope": "2H", "quadrupole_coupling_size_MHz": 0.195, "highest_NQR_line_MHz": 0.149}, "H6": {"Vzz_1e21_V_per_m2": 2.93, "asymmetry": 0.07, "isotope": "2H", "quadrupole_coupling_size_MHz": 0.202, "highest_NQR_line_MHz": 0.155}, "H7": {"Vzz_1e21_V_per_m2": 2.85, "asymmetry": 0.04, "isotope": "2H", "quadrupole_coupling_size_MHz": 0.197, "highest_NQR_line_MHz": 0.15}, "H8": {"Vzz_1e21_V_per_m2": 3.49, "asymmetry": 0.13, "isotope": "2H", "quadrupole_coupling_size_MHz": 0.241, "highest_NQR_line_MHz": 0.189}, "H9": {"Vzz_1e21_V_per_m2": 2.85, "asymmetry": 0.06, "isotope": "2H", "quadrupole_coupling_size_MHz": 0.197, "highest_NQR_line_MHz": 0.151}, "H10": {"Vzz_1e21_V_per_m2": 4.1, "asymmetry": 0.11, "isotope": "2H", "quadrupole_coupling_size_MHz": 0.283, "highest_NQR_line_MHz": 0.221}, "S": {"Vzz_1e21_V_per_m2": 1.26, "asymmetry": 0.96, "isotope": "33S", "quadrupole_coupling_size_MHz": 2.11, "highest_NQR_line_MHz": 1.21}, "Cl": {"Vzz_1e21_V_per_m2": 45.0, "asymmetry": 0.04, "Vzz_axis": "towards a neighbouring N", "isotope": "35Cl", "quadrupole_coupling_size_MHz": 88.9, "highest_NQR_line_MHz": 44.4}}}, "ground_state": {"method": "r²SCAN+rVV10", "program": "dft", "energy_above_hull_meV_per_atom": 270, "magnetic_order": "none"}, "notes_on_the_results": {"notes": ["Among the atoms of Cl, Vzz lies along 2 different directions.", "By Löwdin's projections, Cl's p orbital along the axis of Vzz holds 1.14 electrons, and the two across it 1.96 each on average. These counts move charge from anions to cations, so they compare only between sites with like neighbours, and to about 0.03 electron. In our tests such counts followed large changes of a gradient, but not always those of about 10%.", "Where the asymmetry is near 1, Vzz's sign and axis say little.", "The remaining notes are on the crystal's structure and ground state.", "Its volume ends 5% smaller than in the measured structure from which it began. The calculation leaves out thermal and zero-point expansion."]}, "run_times": {"this_property": ["r²SCAN+rVV10 single point with electric field gradients (49 atoms, 96 k-points): 25 s on 16 vCPUs (AMD EPYC).", "r²SCAN+rVV10 single point (49 atoms, 96 k-points): 34 s on 16 vCPUs (AMD EPYC).", "Together these used 16 vCPU-minutes."]}}